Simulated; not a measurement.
{"title": "Later ligand exchange, on hydroxylated monoclinic ZrO₂(001), with 7.5 bridging OH per nm²: first Hf(NMe₂)₄ binds at O–H and loses NMe₂ as HNMe₂; and in this step the grafted group loses NMe₂ as HNMe₂ to another O–H", "sort": "later ligand exchange", "process": "Steps of this sort occur in a precursor's half-cycle of atomic layer deposition. These molecules and this surface are one of many combinations that were calculated for comparison, and need not be a working process.", "equation": "O–H* + O–Hf(NMe₂)₃* → (O)₂Hf(NMe₂)₂* + HNMe₂", "notation": "A star marks what is bound to the surface. The atoms before a grafted atom count the surface's hydrogens that its ligands have taken, and it may be bonded to more. NMe₂ is dimethylamido.", "surface": "hydroxylated monoclinic ZrO₂(001), with 7.5 bridging OH per nm², carrying the product of O–H* + Hf(NMe₂)₄ → O–Hf(NMe₂)₃* + HNMe₂. Its Hf atom is bonded to two O and one OH of the face's own", "molecules": ["Hf(NMe₂)₄, tetrakis(dimethylamido)hafnium (TDMAH)", "HNMe₂, dimethylamine"], "series": [{"series": "on several surfaces: first Hf(NMe₂)₄ binds at X–H and loses NMe₂ as HNMe₂; and in this step the grafted group loses NMe₂ as HNMe₂ to another X–H", "what_changes": "the surface", "here": "hydroxylated monoclinic ZrO₂(001), with 7.5 bridging OH per nm²"}, {"series": "on hydroxylated monoclinic ZrO₂(001), with 7.5 bridging OH per nm²: first M(NMe₂)₄ binds at O–H and loses NMe₂ as HNMe₂; and in this step the grafted group loses NMe₂ as HNMe₂ to another O–H", "what_changes": "the central atom M", "here": "Hf"}, {"series": "on hydroxylated monoclinic ZrO₂(001), with 7.5 bridging OH per nm²: first HfL₄ binds at O–H and loses L as HL; and in this step the grafted group loses L as HL to another O–H", "what_changes": "the ligand L", "here": "NMe₂"}, {"series": "on hydroxylated monoclinic ZrO₂(001), with 7.5 bridging OH per nm²: first a precursor of Hf binds at O–H and loses NMe₂ as HNMe₂; and in this step the grafted group loses NMe₂ as HNMe₂ to another O–H", "what_changes": "the rest of the precursor", "here": "Hf(NMe₂)₄"}, {"series": "on hydroxylated monoclinic ZrO₂(001), with 7.5 bridging OH per nm²: Hf(NMe₂)₄ loses one NMe₂ after another, the first as it arrives from the gas", "what_changes": "the number of ligands already lost", "here": 1}], "method": {"slab": "The slab was cut from the bulk crystal, with 4 trilayers, of which the lowest is held. Water was split on it, at places that were sought with the learned potential PET-MAD and ranked in r²SCAN+rVV10. Its back has the same ending, which is held too. The cell has r²SCAN+rVV10's own lattice constants. For this record DFT relaxed all but the 36 held atoms of the slab's 147 (HfZr₃₂C₆H₃₃N₃O₇₂), in a periodic cell of 10.26 by 10.46 Å at 90° (1.07 nm²) that is 27.5 Å high.", "dft": "Plane-wave PAW DFT in our DFT code, with a cutoff of 540 eV (around which the plane waves fade out), the Γ point alone, Gaussian smearing of 0.01 eV and a dipole correction. Each gas is one molecule in a box, at the same cutoff. Structures were converged on r²SCAN+rVV10's own forces, to 0.03 eV/Å unless a doubt says otherwise, by our optimiser, in which a learned potential only chooses the next point. Each energy is then a single point with a search for lower electronic states, magnetic ones included. The values in HSE06-D3(BJ), rev-vdW-DF2, RPBE and ωB97M-V are such single points on r²SCAN+rVV10's structures, and not those methods' own minima or saddles. RPBE has no dispersion term, so can put a state that dispersion binds, as it does a large adsorbed molecule, far too high.", "search": "Paths were searched with the potential PET-MAD (PET-MAD-S 1.6, learned from r²SCAN without spin), with D3(BJ) added. From 36 choices of reacting atoms it relaxed 245 poses with the bonds half made, tried to climb from 36 of them to saddles, and drove the bonds from 20 other starts, and found 39 paths, repeats included. The choices were of these sorts: at an OH bonded to one Hf and two Zr, with that group's own hydrogen; at an OH bonded to two Zr, with that group's own hydrogen; at an OH bonded to two Zr, with the proton of a neighbour, an OH bonded to two Zr; at an OH bonded to one Hf and two Zr, with the proton of a neighbour, an OH bonded to two Zr; at an O atom bonded to three Zr, with the proton of a neighbour, an OH bonded to two Zr; with the proton of an OH bonded to two Zr, the Hf keeping the bonds that it has. A second learned potential made 178 further searches for saddles. 5 of the lowest paths were then tried in DFT. The record gives one that runs downhill from the gas if there is one, and otherwise the lowest, preferring those without side reactions. A lower path, or another reaction altogether, may exist.", "zero_point_terms": "They are harmonic, from the vibrations of 20 atoms at and around the reacting bonds, with all the others held. Each is for r²SCAN+rVV10's own states, and needn't suit a method whose value is between others.", "warnings": "The optimiser's points go through the program's interface for dynamics, which can warn of a trajectory's energy whenever the search jumps to an unrelated structure. A real change of electronic state at a given structure shows against its single point, and is then listed as a doubt."}, "known_errors": ["This sort of step missed our check against measurements. Against 4 measured apparent activation energies, of silanes with silica's OH and of water with Al–CH₃, with zero-point terms added, r²SCAN+rVV10 was off by 0.27 eV on average (31% of their mean size), and too low in 2. On the same structures the error was 0.26 eV (30%) in HSE06-D3(BJ), 0.28 eV (33%) in rev-vdW-DF2, 0.48 eV (56%) in RPBE. Of 5 differences over 0.3 eV between those cases, r²SCAN+rVV10 had the right sign in 3, and was off by 0.45 eV (55%) on average. One reference was measured in supercritical CO₂, and one is our slope through two measured rates. No barrier of a metal precursor, or on a nitride, was checked. As a rough test of energies, one molecule's ligand exchanges in r²SCAN+rVV10 released this share of a whole cycle's measured heat, which includes the film's condensation: 72% for Al₂O₃.", "In 97 random steps of this kind, searched with one potential, a second search with twice the tries found a path more than 0.1 eV lower, or one with no barrier, in 16, where barriers averaged 0.9 eV. Three slower ones hadn't ended, and neither search can find a mechanism that wasn't among its routes.", "On our structures, mostly of non-metals, VASP's single points repeated 133 of r²SCAN+rVV10's barriers to 0.008 eV on average (1% of their mean size), and 159 reaction energies to 0.012 eV (1%). A finer k-mesh moved such values by under 0.01 eV on average (under 1%), and by 0.17 eV at most.", "Energies are electronic ones, extrapolated to no smearing, with no zero-point, thermal or entropy terms and no spin–orbit coupling. They hold for this slab and coverage, and the slab's size wasn't varied for this case."], "doubts": ["Some of these results are doubtful; see the notes after them."], "reacting_bonds": {"site_and_mechanism": "with the proton of an OH bonded to two Zr, the Hf keeping the bonds that it has", "bonds_to_form": ["H119–N140"], "bonds_to_break": ["O115–H119"], "bonds_free_to_break_or_stay": ["Hf120–N140"]}, "outcome": "No saddle was found, and the barrier is unknown. The path that ran downhill began 0.42 eV above the surface before the step, and the way there wasn't calculated.", "values": [{"quantity": "barrier", "definition": "No saddle was found, in r²SCAN+rVV10. The other methods didn't test that.", "eV": null}, {"quantity": "reaction energy", "definition": "The energy of the products apart less that of the surface before the step. It's negative where the step releases energy. The surface after was relaxed from this path's end, and may not be in its lowest form.", "eV": {"r²SCAN+rVV10": 0.85, "HSE06-D3(BJ)": 0.82, "rev-vdW-DF2": 0.61, "RPBE": -0.69, "ωB97M-V": 0.97}, "agreement": "The slab's 4 methods with dispersion agree on the sign, and span 0.36 eV, or 42% of r²SCAN+rVV10's value. RPBE, without dispersion, has the opposite sign to r²SCAN+rVV10.", "zero_point_term_to_add_eV": {"r²SCAN+rVV10": 0.03}}, {"quantity": "reaction energy to the lowest product found", "definition": "The same equation's energy, to the lowest product of a separate search over sites and conformers, which a learned potential proposed and DFT relaxed. No path to that product was calculated. This case's series take this value. Its route or site, before it relaxed: at an OH bonded to one Hf and two Zr, with that group's own hydrogen. In it Zr99 is bonded to O107, O89, O115, O88, O103, O83 and N140; O113 is bonded to Hf120, Zr97 and Zr94; Hf120 is bonded to O105, O113, O103, N122 and N140.", "eV": {"r²SCAN+rVV10": 0.58, "HSE06-D3(BJ)": 0.5, "rev-vdW-DF2": 0.43, "RPBE": -0.66, "ωB97M-V": 0.67}, "agreement": "The slab's 4 methods with dispersion agree on the sign, and span 0.24 eV, or 41% of r²SCAN+rVV10's value. RPBE, without dispersion, has the opposite sign to r²SCAN+rVV10."}, {"quantity": "reaction energy before anything leaves", "definition": "The energy of the path's end less that of the surface before the step.", "eV": {"r²SCAN+rVV10": -0.19, "HSE06-D3(BJ)": -0.23, "rev-vdW-DF2": -0.29, "RPBE": -0.47, "ωB97M-V": -0.16}, "agreement": "The slab's 4 methods with dispersion agree on the sign, and span 0.13 eV, or 68% of r²SCAN+rVV10's value. RPBE, without dispersion, has the same sign as r²SCAN+rVV10.", "zero_point_term_to_add_eV": {"r²SCAN+rVV10": 0.11}}, {"quantity": "desorption energy of what leaves", "definition": "The energy of the products apart less that of the path's end. It includes the surface's relaxation afterwards, and no barrier to it was searched for.", "eV": {"r²SCAN+rVV10": 1.04, "HSE06-D3(BJ)": 1.05, "rev-vdW-DF2": 0.9, "RPBE": -0.22, "ωB97M-V": 1.13}, "agreement": "The slab's 4 methods with dispersion agree on the sign, and span 0.23 eV, or 22% of r²SCAN+rVV10's value. RPBE, without dispersion, has the opposite sign to r²SCAN+rVV10.", "zero_point_term_to_add_eV": {"r²SCAN+rVV10": -0.08}}], "states": {"about": "All of these are r²SCAN+rVV10's, unless a key names another method. An atom's number is its place in the cell, and a bonded neighbour is any atom within about 1.3 times the sum of the covalent radii, which at a saddle can be a mere contact. Energies count from the surface before the step, with any arriving gas far away. Stiff vibrations are the harmonic ones above 1300 cm⁻¹, of the atoms around the reacting bonds alone. A slab's gap and edges are those of the whole thin slab at its k-points, surface states and underside included, so they aren't the material's own. Where a molecule has no bound empty level, its LUMO is a state of its box. The dipole is the whole cell's, and is positive where its positive end is on top.", "in_order": [{"state": "the surface before the step", "is": "a minimum", "energy_eV": 0.0, "lengths_Å": {"H119–N140": 5.7, "O115–H119": 0.96, "Hf120–N140": 2.08}, "bonded_neighbours_Å": {"O115": "H119 0.96, Zr99 2.15, Zr96 2.16", "H119": "O115 0.96", "Hf120": "N122 2.06, N140 2.08, N131 2.18, O103 2.14, O113 2.20, O105 2.24", "N140": "C141 1.44, C139 1.45, Hf120 2.08"}, "bader_charges_e": {"O115": -1.26, "H119": 0.58, "Hf120": 2.58, "N140": -1.25}, "gap_eV": {"r²SCAN+rVV10": 2.4, "HSE06-D3(BJ)": 3.32}, "band_edges_from_the_vacuum_eV": {"r²SCAN+rVV10": {"highest_filled": -4.76, "lowest_empty": -2.36}, "HSE06-D3(BJ)": {"highest_filled": -5.35, "lowest_empty": -2.03}}, "dipole_e_Å": 0.19}, {"state": "the path's start", "is": "no minimum, but the point from which DFT's free relaxation began, as the potential's search placed it", "energy_eV": 0.42, "lengths_Å": {"H119–N140": 1.85, "O115–H119": 1.0, "Hf120–N140": 2.18}, "other_bonds_since_the_reactants": "Zr97–O115 and O115–H116 formed, and Zr96–O115, Zr99–O115 and O113–H116 parted"}, {"state": "the path's end", "is": "a minimum", "energy_eV": -0.19, "lengths_Å": {"H119–N140": 1.04, "O115–H119": 1.82, "Hf120–N140": 2.41}, "bonded_neighbours_Å": {"O115": "H116 0.96, Zr97 2.11", "H119": "N140 1.04", "Hf120": "O113 2.04, O103 2.05, O105 2.15, N122 2.07, N131 2.24, N140 2.41", "N140": "H119 1.04, C139 1.47, C141 1.48, Hf120 2.41"}, "bader_charges_e": {"O115": -1.26, "H119": 0.45, "Hf120": 2.6, "N140": -1.17}, "gap_eV": {"r²SCAN+rVV10": 2.63, "HSE06-D3(BJ)": 3.57}, "dipole_e_Å": 0.52, "other_bonds_since_the_reactants": "Zr97–O115 and O115–H116 formed, and Zr96–O115, Zr99–O115 and O113–H116 parted"}, {"state": "the surface after the step", "is": "a minimum", "stiff_vibrations_per_cm": [3786], "bonded_neighbours_Å": {"O115": "H116 0.96, Zr97 2.21, Hf120 2.31", "Hf120": "O113 2.02, O105 2.03, O103 2.15, O115 2.31, N122 2.04, N131 2.26, C121 2.85"}, "bader_charges_e": {"O115": -1.25, "Hf120": 2.58}, "gap_eV": {"r²SCAN+rVV10": 2.59, "HSE06-D3(BJ)": 3.56}, "band_edges_from_the_vacuum_eV": {"r²SCAN+rVV10": {"highest_filled": -4.9, "lowest_empty": -2.31}, "HSE06-D3(BJ)": {"highest_filled": -5.52, "lowest_empty": -1.96}}, "dipole_e_Å": 0.22, "other_bonds_since_the_reactants": "Zr97–O115, O115–H116 and O115–Hf120 formed, and Zr96–O115, Zr99–O115 and O113–H116 parted"}, {"state": "the leaving gas", "is": "a molecule of C₂H₇N", "lengths_Å": {"H119–N140": 1.01}, "bonded_neighbours_Å": {"H119": "N140 1.01", "N140": "H119 1.01, C141 1.45, C139 1.45"}, "bader_charges_e": {"H119": 0.34, "N140": -1.03}, "homo_lumo_gap_eV": {"r²SCAN+rVV10": 5.15, "HSE06-D3(BJ)": 5.6}}]}, "structures": {"about": "Positions in Å of the reacting groups and the atoms that hold them, with the vacuum along +z. The slab is periodic in its plane, so two bonded atoms may be printed a cell apart. The minima and saddles are r²SCAN+rVV10's.", "the path's start": "Zr97 3.82 5.43 15.93; O103 0.37 4.14 16.45; O105 2.22 6.43 16.82; O113 2.93 3.93 17.05; O115 4.58 6.31 18.02; H116 5.45 6.01 18.27; H119 3.92 6.08 18.74; Hf120 1.45 4.83 18.13; N122 1.29 3.04 19.21; N131 -0.63 5.67 18.25; C139 2.53 5.51 21.09; N140 2.36 6.01 19.73; C141 2.38 7.46 19.80; H142 2.45 4.43 21.14; H143 3.50 5.81 21.51; H144 1.77 5.93 21.76; H145 2.18 7.92 18.84; H146 1.64 7.84 20.52; H147 3.36 7.84 20.15", "the path's end": "Zr97 3.84 5.49 16.06; O103 0.33 4.10 16.47; O105 2.10 6.42 16.85; O113 2.86 3.94 17.03; O115 4.50 6.35 17.87; H116 5.45 6.33 18.03; H119 3.32 6.18 19.25; Hf120 1.36 4.82 18.08; N122 1.36 3.14 19.28; N131 -0.73 5.62 18.27; C139 2.55 5.70 21.11; N140 2.40 6.22 19.74; C141 2.12 7.67 19.82; H142 2.92 4.68 21.10; H143 3.23 6.33 21.70; H144 1.57 5.70 21.60; H145 1.96 8.09 18.83; H146 1.24 7.84 20.45; H147 2.97 8.20 20.28"}, "notes_on_the_results": {"doubts": ["By the path's end, O113–H116 parted too. The equation doesn't show that, and the energies include it."]}, "run_times": ["search for the lowest product with the learned potential PET-MAD and D3(BJ), 2 runs (147 to 157 atoms): 697 to 892 s each on 16 vCPUs (AMD EPYC, Intel Xeon).", "first guesses at the step's saddles with the learned potential PET-MAD and D3(BJ), 2 runs (147 to 157 atoms): 909 to 1,276 s each on 16 vCPUs (AMD EPYC, Intel Xeon).", "relaxations with a learned potential, and not DFT, 2 runs (137 to 147 atoms): 25 to 64 s each on one shared H100.", "checks of the proposed structures with the learned potential PET-MAD and D3(BJ), 3 runs (147 to 157 atoms): 63 to 235 s each on 8 vCPUs (AMD EPYC, Intel Xeon).", "r²SCAN+rVV10 relaxation in our DFT code, with the learned potential PET-MAD choosing the steps, 11 runs (120 to 147 atoms): 49 to 521 s each on 16 vCPUs (AMD EPYC, Intel Xeon).", "r²SCAN+rVV10 single point in our DFT code, with a search for lower electronic states, 15 runs (120 to 147 atoms): 84 to 326 s each on 16 vCPUs (AMD EPYC, Intel Xeon).", "r²SCAN+rVV10 relaxation of a molecule in our DFT code, with the learned potential PET-MAD choosing the steps (37 atoms): 97 s on 16 vCPUs (AMD EPYC).", "r²SCAN+rVV10 single point of a molecule in our DFT code, with a search for lower electronic states (37 atoms): 53 s on 16 vCPUs (AMD EPYC).", "search for the step's paths with the learned potential PET-MAD and D3(BJ) (147 atoms): 5,757 s on 16 vCPUs (Intel Xeon).", "searches for saddles and their ends with a learned potential, and not DFT, 3 runs (147 atoms): 31 to 309 s each on one shared H100.", "turning groups about their bonds, with no energies: 4 s on 4 vCPUs (AMD EPYC).", "r²SCAN+rVV10 search for saddles and their ends in our DFT code, with the learned potential PET-MAD choosing the steps (147 atoms): 1,324 s on 16 vCPUs (Intel Xeon).", "r²SCAN+rVV10 relaxation of a molecule in our DFT code, with the learned potential PET-MAD choosing the steps, 2 runs (10 atoms): 21 to 33 s each on 8 vCPUs (AMD EPYC, Intel Xeon).", "r²SCAN+rVV10 single point of a molecule in our DFT code, with a search for lower electronic states, 2 runs (10 atoms): 19 to 45 s each on 8 vCPUs (AMD EPYC, Intel Xeon).", "rev-vdW-DF2 single point in our DFT code, with a search for lower electronic states, 2 runs (137 to 147 atoms): 136 to 186 s each on 16 vCPUs (Intel Xeon).", "RPBE single point in our DFT code, with a search for lower electronic states, 2 runs (137 to 147 atoms): 36 to 77 s each on 16 vCPUs (AMD EPYC, Intel Xeon).", "HSE06-D3(BJ) single point in our DFT code, with a search for lower electronic states, 2 runs (137 to 147 atoms): 27 to 29 s each on one H100.", "ωB97M-V single point in our DFT code, with a search for lower electronic states, 2 runs (137 to 147 atoms): 34 to 45 s each on one H100.", "rev-vdW-DF2 single point of a molecule in our DFT code, with a search for lower electronic states (10 atoms): 63 s on 8 vCPUs (Intel Xeon).", "RPBE single point of a molecule in our DFT code, with a search for lower electronic states (10 atoms): 33 s on 8 vCPUs (Intel Xeon).", "HSE06-D3(BJ) single point of a molecule in our DFT code, with a search for lower electronic states (10 atoms): 79 s on 8 vCPUs (Intel Xeon).", "ωB97M-V single point of a molecule in our DFT code, with a search for lower electronic states (10 atoms): 171 s on 8 vCPUs (Intel Xeon).", "rev-vdW-DF2 single points on 2 structures in our DFT code, with a search for lower electronic states (147 atoms): 75 s on 16 vCPUs (AMD EPYC).", "RPBE single points on 2 structures in our DFT code, with a search for lower electronic states (147 atoms): 243 s on 16 vCPUs (Intel Xeon).", "HSE06-D3(BJ) single points on 2 structures in our DFT code, with a search for lower electronic states (147 atoms): 50 s on one H100.", "ωB97M-V single points on 2 structures in our DFT code, with a search for lower electronic states (147 atoms): 69 s on one H100.", "r²SCAN+rVV10 force constants by finite differences in our DFT code, 3 runs (137 to 147 atoms): 664 to 1,405 s each on 16 vCPUs (AMD EPYC, Intel Xeon 6975P-C).", "r²SCAN+rVV10 force constants by finite differences in our DFT code (10 atoms): 509 s on 8 vCPUs (Intel Xeon)."]}